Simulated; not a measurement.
{"formula": "RhIrAl2", "space_group": "P4/mmm", "property": "Mössbauer parameters", "of": {"nucleus": "193Ir"}, "method": {"name": "r²SCAN", "program": "dft", "known_error": "These runs use's own PAW data, which differ from the ground state's."}, "notes": ["Spin–orbit coupling is left out, which can move the gradients at and beside Ir. In our tests it moved some heavy elements' by next to nothing, and Bi's in Bi₂Se₃ by over half."], "structure": {"cell": {"a": 4.227, "c": 2.98}, "sites": [["Rh", "1a", 0, 0, 0], ["Ir", "1c", 0.5, 0.5, 0], ["Al", "2e", 0, 0.5, 0.5]], "relaxed_in": "r²SCAN", "starting_structure": "a calculated one from the Open Quantum Materials Database"}, "values": {"sites": {"Ir": {"isomer_shift_mm_per_s": -0.43, "quadrupole_splitting_mm_per_s": 0.45, "Vzz_1e21_V_per_m2": 2.9, "asymmetry": 0, "Vzz_axis": "along c"}}}, "ground_state": {"method": "r²SCAN", "program": "dft", "energy_above_hull_meV_per_atom": 0, "magnetic_order": "none"}, "notes_on_the_results": {"notes": ["The parameters are for atoms at rest. Velocities are for the γ ray of 73 keV. The splitting has the sign of eQVzz, for the ground level's tabulated quadrupole moment Q of +751 mb (Stone, IAEA, INDC(NDS)-0833, 2021).", "By Löwdin's projections in the DFT code, Ir's d orbitals hold 8.21 electrons, and dxy + dx²−y² − (dxz + dyz)/2 − dz² is +0.06, with z along the axis of Vzz. These counts move charge from anions to cations, so they compare only between sites with like neighbours, and to about 0.03 electron. A positive imbalance makes Vzz more positive, but uneven p orbitals, which aren't counted, often outweigh it.", "The isomer shift is against Ir metal, from the density at the nucleus by a straight line that is fitted to the measured shifts of 7 sites. So few sites make the known error itself unsure, and five of them are complex ions, which we calculated in salts of our own choice."]}, "run_times": {"this_property": ["r²SCAN single point with electric field gradients (4 atoms, 18,772 k-points): 49 s on 4 vCPUs (Intel Xeon).", "r²SCAN single point with electric field gradients on a coarser k-mesh as a check (4 atoms, 7,200 k-points): 20 s on 4 vCPUs (Intel Xeon).", "r²SCAN single point (4 atoms, 3,872 k-points): 10 s on 4 vCPUs (AMD EPYC).", "Together these used 5.3 vCPU-minutes."]}}